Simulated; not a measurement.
{"formula": "NaAg3O2", "space_group": "Ibam", "property": "surface energy and band edges", "of": {"face": "(0 1 0)", "termination": "half a plane of Ag, with O at 1.46 Å beneath it as cut"}, "method": {"name": "r²SCAN on a slab, with HSE06 for the band edges that are marked so", "program": "dft", "known_error": "In our tests on ten faces, ionisation energies were on average 0.4 eV off in HSE06 and 0.8 in r²SCAN, and up to 1.1 and 1.7 too low (MgO), and seven faces' affinities 0.3 and 0.4 eV off on average, and up to 0.9 and 1.2; the surface energy is untested."}, "notes": ["The cut leaves half of one plane on each side, and a face that ends in a whole plane can have very different values.", "The cut breaks 11.0 Ag–O (2.10 Å) bonds per nm², besides 11.0 Ag–Ag (3.06 Å) contacts, for the two new faces together.", "The slab is bare and stoichiometric. A learned potential (PET-OMat) chose its cut and starting positions, from which r²SCAN relaxed it, with its middle held. A reconstruction may have been missed.", "The remaining notes are on the crystal's structure and ground state.", "r²SCAN puts Cu's and Ag's filled d levels too high, so such a compound's gap is typically 0.8 to 1.5 eV too narrow, and can close."], "caution": "Some of these results are doubtful; see the notes after them.", "structure": {"cell": {"a": 6.115, "b": 10.451, "c": 5.953}, "sites": [["Na", "4a", 0, 0, 0.25], ["Ag", "4d", 0.5, 0, 0], ["Ag", "8e", 0.25, 0.25, 0.25], ["O", "8j", 0.2107, 0.1103, 0]], "relaxed_in": "r²SCAN", "starting_structure": "a measured one from the Crystallography Open Database", "slab": {"atoms": 36, "thickness_A": 15.7, "surface_cell": {"a": 5.95, "b": 6.12, "gamma": 90.0}}}, "values": {"surface_energy_J_per_m2": 0.74, "ionisation_energy_eV": 5.18, "electron_affinity_eV": 4.24, "ionisation_energy_hse06_eV": 5.71, "electron_affinity_hse06_eV": 3.93, "gap_at_face_eV": 0.94, "tensile_surface_stress_averaged_over_directions_N_per_m": 0.4, "outer_atoms_move_out_from_slab_middle_A": {"Ag": -0.9}}, "ground_state": {"method": "r²SCAN", "program": "dft", "energy_above_hull_meV_per_atom": 0, "magnetic_order": "none"}, "notes_on_the_results": {"notes": ["Relaxing forms new Ag–O bonds of 2.12 Å in place of severed ones.", "It moves Ag atoms by up to 1.8 Å, so the values are of a face that has rearranged, and may no longer end as it was cut.", "The surface energy isn't converged with thickness: a thinner slab gives 0.8 J/m²."]}, "run_times": {"this_property": ["The learned potential PET-OMat, first guess at the structure, which DFT may not use (12 atoms): 9 s on 4 vCPUs (Intel Xeon).", "The learned potential PET-OMat, screening and relaxations of candidate slabs, 3 runs (at most 128 atoms): from 82 s (1 face) to 5.2 min (12 faces) on 16 vCPUs, summing to 8.7 min.", "r²SCAN single point, 15 runs: from 9 s (24 atoms, 105 k-points) to 3.5 min (72 atoms, 15 k-points, cell with vacuum) on 16 vCPUs, summing to 19 min.", "r²SCAN single point, 7 runs: from 22 s (12 atoms, 175 k-points) to 57 s (24 atoms, 25 k-points, cell with vacuum) on 4 vCPUs (Intel Xeon), summing to 4.3 min.", "r²SCAN relaxation in a fixed cell (24 atoms, 16 k-points, cell with vacuum, 5 steps): 37 s on 4 vCPUs (AMD EPYC 9R45).", "r²SCAN relaxation in a fixed cell, 7 runs (cell with vacuum): from 10 s (24 atoms, 16 k-points, 4 steps) to 5.4 min (72 atoms, 12 k-points, 9 steps) on 16 vCPUs, summing to 16 min.", "r²SCAN single point with band energies, 4 runs (cell with vacuum): from 42 s (36 atoms, 25 k-points, bands at 26 k-points) to 8.2 min (96 atoms, 15 k-points, bands at 17 k-points) on 16 vCPUs, summing to 16 min.", "r²SCAN single point with band energies, 2 runs (12 atoms, bands at 1 k-point): 5 s (5×5×5 k-mesh) and 11 s (75 k-points) on 4 vCPUs.", "HSE06 single point with band energies (12 atoms, 75 k-points, bands at 1 k-point): 40 s on 16 vCPUs (Intel Xeon).", "HSE06 single point, 4 runs (cell with vacuum): from 63 s (24 atoms, 9 k-points) to 12 min (72 atoms, 6 k-points) on 16 vCPUs (Intel Xeon), summing to 25 min.", "Together these used 23 vCPU-hours.", "These runs were for 5 cuts of its faces together."]}}